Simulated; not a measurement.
{"formula": "CuScHfS4", "space_group": "Imma", "property": "point defect", "of": {"defect": "V on Hf's site"}, "method": {"name": "DD-RSH-CAM supercell at one k-point, with the atoms held where r²SCAN left them after a search in PBEsol, and corrected for its size", "program": "VASP 6.6.1, with our DFT code for the band gap and the permittivities, and pydefect 0.10.1 for the correction", "known_error": "Only four levels of V to Ni in semiconductors were checked, which were 0.5 eV from measured ones on average and up to 1.2."}, "notes": ["Charges from +1 to −3 were calculated, in a supercell of 56 atoms whose images lie 10.4 Å apart. There, at one mean-value k-point, away from Γ, VASP relaxed 27 defect structures with PBEsol, and then, with r²SCAN, the best at each charge that the defect held. A relaxation stops, often at its first step in the second functional, once it is predicted to gain under 4 meV more in the first or 8 meV in the second, and that gain is counted. One that runs out of steps may have up to 50 meV left. The size correction (after Kumagai and Oba) uses a static permittivity of 18 to 27 by axis, from our DFT code's perturbation theory with r²SCAN. That functional gives this crystal a direct gap of only 0.18 eV, so the permittivity is a rough one, from a coarse k-mesh that avoids the points of high symmetry.", "Where V has a partly filled d or f shell, its levels are less sure, since its structures and spins come from semilocal functionals, and a hybrid too can misplace such a shell.", "Only the nearest neighbours are listed, so longer bonds may be left out.", "The remaining notes are on the crystal's structure and ground state.", "r²SCAN puts Cu's and Ag's filled d levels too high, so such a compound's gap is typically 0.6 to 1.1 eV too narrow, and can close."], "caution": "Some of these results are doubtful; see the notes after them.", "values": {"host_band_gap_eV": 1.2, "stable_charges": [0, -1], "further_charges_may_be_stable": true, "transition_levels": [{"charges": "0/-1", "above_valence_band_eV": null, "below_conduction_band_eV": null}]}, "structure": {"cell": {"a": 7.343, "b": 7.343, "c": 10.401}, "sites": [["Cu", "4e", 0, 0.25, 0.6202], ["Sc", "4a", 0, 0, 0], ["Hf", "4c", 0.25, 0.25, 0.25], ["S", "8h", 0, 0.0076, 0.2493], ["S", "8i", 0.2442, 0.25, 0.0066]], "relaxed_in": "r²SCAN", "starting_structure": "a calculated one from the Alexandria database"}, "ground_state": {"method": "r²SCAN", "program": "our DFT code", "energy_above_hull_meV_per_atom": 0, "magnetic_order": "none"}, "notes_on_the_results": {"notes": ["Those differ slightly, which adds to the error of any difference between the runs, and can by itself fail a check.", "VASP then ran DD-RSH-CAM on five of the defect's structures and on the perfect cell, with the atoms held. Those are the states that were stable in r²SCAN or might become so, with any other spin that lay lowest in PBEsol but that neither of the two could hold, and the hybrid hasn't tested any other charge. The valence-band top is the perfect cell's highest level, moved by r²SCAN's step from its k-point to the true top, and the gap of 1.2 eV is DD-RSH-CAM's by our DFT code. These values leave out spin–orbit coupling, which hardly changes the ground state's gap. DD-RSH-CAM's share of exact exchange falls from 100% at short range to 10% at long range, which is the inverse of the crystal's electronic permittivity, and is half way between at 0.4 Å. Where a band edge is made of d levels whose shell isn't full, DD-RSH-CAM's gap can be far too wide: by 1 to 3 eV in the monoxides from MnO to NiO (Liu et al., 2020, J. Phys.: Condens. Matter 32, 015502). In our tests it is 0.7 eV too wide in TiO₂, whose shell is empty, and in LiCoO₂, whose cobalt has no moment, it is 6.5 eV where HSE06 gives 4.2. In our tests DD-RSH-CAM gives Cu₂O its measured gap, but makes those of CuCl, CuBr and CuI 0.5 to 0.8 eV too wide.", "As the Fermi level rises through the gap, the defect's charge goes from 0 to −1. (0/−1) isn't settled: at a charge of 0, a further hole may well be held like the one before it, but this method can't show by how much. It isn't known whether the defect can turn positive.", "Counting from the valence-band top, the study from r²SCAN's energies, in HSE06's gap of 0.9 eV, has (0/−1) at 0.47 eV. That puts (0/−1) 0.43 eV below HSE06's conduction-band bottom.", "At a charge of −1, with two unpaired electrons and 93% of the atoms' spin on one V, it has 6 S at 2.46 to 2.52 Å, where Hf had 6 S at 2.53 to 2.56 Å.", "In DD-RSH-CAM some of the charge is in a band at a charge of −3, so that state is left out.", "These further numbers aren't settled. By DD-RSH-CAM's own states, at +1, 0, −1, −2 and −3, (0/−1) lies 0.27 eV inside the valence band."]}, "run_times": {"this_property": ["Our DFT code, r²SCAN DFPT permittivity and Born charges with their ground state (14 atoms, 5×5×5 k-mesh, 9×9×9 k-mesh for the density and further k-points of its own for the field's response): 3.2 min on 16 vCPUs (Intel Xeon).", "Our DFT code, RPA@r²SCAN dielectric matrix at one q-point with its ground state (14 atoms, 4 k-points, 1,170 empty bands, 150 eV screening cutoff): 77 s on 16 vCPUs (Intel Xeon).", "Our DFT code, DD-RSH-CAM single point (14 atoms, 4×4×4 k-mesh): 3.1 min on 16 vCPUs (Intel Xeon).", "Our DFT code, r²SCAN single point (14 atoms, 3×3×3 k-mesh): 8 s on 4 vCPUs (Intel Xeon).", "Our DFT code, HSE06 single point, 2 runs (14 atoms, 4×4×4 k-mesh): 56 to 70 s each on 16 vCPUs (Intel Xeon).", "Our DFT code, HSE06 single point with band energies (14 atoms, 4×4×4 k-mesh, bands at 4 k-points): 2.4 min on 16 vCPUs (Intel Xeon).", "Our DFT code, r²SCAN single point with band energies (14 atoms, 4×4×4 k-mesh, bands at 4 k-points): 14 s on 4 vCPUs (Intel Xeon).", "Our DFT code, r²SCAN DFPT permittivity and Born charges with their ground state (14 atoms, 3×3×3 k-mesh): 2.5 min on 16 vCPUs (Intel Xeon).", "Our DFT code, r²SCAN DFPT Γ-point phonons with their ground state (14 atoms, 3×3×3 k-mesh): 11 min on 16 vCPUs (Intel Xeon).", "pydefect, finite-size charge corrections, 32 runs: 1 to 3 s each on 4 vCPUs (AMD EPYC), summing to 68 s.", "Its runs, timed or not, include those on the perfect crystal, and the semilocal search for the defect's structures."]}}